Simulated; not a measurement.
{"formula": "Ba6Mg15In8", "space_group": "Fm-3m", "property": "orbital make-up of the electronic states", "method": {"name": "r²SCAN, with Löwdin's projections of the states", "program": "our DFT code", "known_error": "In our tests on 61 crystals, our DFT code and VASP agreed within 0.05 eV on a centre and 1 point on a share nine times in ten, but another choice of orbitals often changes a share by 10 to 60% of itself, and typically moves a centre by 0.1 eV, or by 0.3 for an early metal's d and 0.7 for a metal's p."}, "notes": ["Our DFT code projects the states on free atoms' orbitals, made orthogonal by Löwdin's method, and our own script averages over energy, so counts and shares are approximate.", "A shell's centre is the mean energy of the middle 80% of its filled states, over all its element's atoms, and its marks are the means around their 10% and 90% points. Its count includes its share of the bonds, so a formally empty shell has one too.", "Energies are from the Fermi level, and states are counted down to −17 eV. A shell may have gaps between its marks, so its centre is a mean and needn't be a level. Weight in a distant band can pull a mark far out, and the centre too.", "Densities of states are of both spins, and are converged to about 5%, except beside narrow peaks and in dips. Those at the Fermi level are averaged over about 0.1 eV, so beside a steep edge they take in its tail.", "The rest of the states lies in shells that aren't named, such as most elements' outer s, or in no orbital, as between the atoms. Most metals' empty p shells aren't projected on, so their neighbours' counts and shares take in part of that weight.", "The empty d shell of Ba is projected on for the shares, and not for the counts.", "The d shell of Ba is wide enough to take in part of the neighbours' states, so its weight at the Fermi level can be too high.", "These states are calculated without spin–orbit coupling, which would split Ba 5p and In 5p."], "structure": {"cell": {"a": 15.281}, "sites": [["Ba", "24e", 0.2655, 0, 0], ["Mg", "4a", 0, 0, 0], ["Mg", "24d", 0, 0.25, 0.25], ["Mg", "32f", 0.3246, 0.3246, 0.3246], ["In", "32f", 0.1321, 0.1321, 0.1321]], "relaxed_in": "r²SCAN", "starting_structure": "a calculated one from the Alexandria database"}, "values": {"filled_shells": {"Ba 5p": {"electrons_per_atom": 6.0, "centre_eV": -14.0, "lower_mark_eV": -14.2, "upper_mark_eV": -13.9}, "In 5s": {"electrons_per_atom": 1.7, "centre_eV": -5.24, "lower_mark_eV": -6.9, "upper_mark_eV": -2.0}, "In 5p": {"electrons_per_atom": 3.1, "centre_eV": -1.98, "lower_mark_eV": -4.7, "upper_mark_eV": -0.4}}, "states_at_the_fermi_level_per_eV_per_atom": 0.5, "mean_states_per_eV_per_atom_in_ranges_from_the_fermi_level": {"−1.5 to 0 eV": 0.54, "−0.3 to 0 eV": 0.54, "0 to 0.3 eV": 0.58, "0 to 1.5 eV": 0.55}, "shares_at_the_fermi_level_percent": {"In 5p": 35, "Ba 5d": 32, "In 5s": 3, "the rest": 30}, "states_at_the_fermi_level_per_eV_per_atom_of_its_element": {"Ba 5d": 0.76, "In 5s": 0.054, "In 5p": 0.64}}, "ground_state": {"method": "r²SCAN", "program": "our DFT code", "energy_above_hull_meV_per_atom": 94, "magnetic_order": "none"}, "notes_on_the_results": {"notes": ["Within 1.5 eV of the Fermi level the density of states, per eV and atom and averaged over about 0.1 eV, is highest (0.70) at the upper end of that range. Within 1.5 eV of the Fermi level it is lowest (0.39) at +0.75 eV."]}, "run_times": {"this_property": ["Our DFT code, r²SCAN single point with density of states, 2 runs (29 atoms, 4×4×4 k-mesh, 8×8×8 k-mesh for the density of states): 74 to 84 s each on 16 vCPUs (Intel Xeon).", "Of these, the runs added for the analysis of the shells (methods run: r²SCAN) used 22 vCPU-minutes.", "Of these, the runs added for the analysis of the Fermi level (methods run: r²SCAN) used 20 vCPU-minutes.", "A calculation may also rest on runs that weren't added for it."]}}